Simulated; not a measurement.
{"formula": "Fe2HfF8", "space_group": "I-42m", "property": "dielectric response", "method": {"name": "r²SCAN+U (U = 2.5 eV on Fe) finite displacements for the vibrations and the Born charges, by forces and Berry phases, and HSE06 perturbation theory for the electronic permittivity, at 0 K, in its magnetic order and averaged over that order's domains", "program": "dft", "known_error": "In our tests of this method on magnetic insulators in which HSE06 gave a value, most of them with a U, the electronic permittivity was typically 5% from the measured one (12 crystals, whose mean errors reached 10%), and the static one typically 7% (15, many measured at room temperature, whose mean errors reached 21%)."}, "notes": ["Perturbation theory here doesn't take r²SCAN with spin, so the electronic permittivity is HSE06's, on the same structure.", "The indices and the reflectance, at normal incidence, hold well below the gap and above the vibrations, and the polarisability is by Clausius and Mossotti's relation. A single permittivity is a mean over directions, and the single index and the reflectance follow from the mean electronic permittivity. The principal indices are listed lowest first, and the birefringence is their spread.", "Tensors have x along a and y in the plane of a and b, and a Born tensor is that of the atom at its site's listed position, with a row for each direction of the field. An element's sites are numbered in the structure's order.", "The listed frequencies are harmonic, at Γ and transverse, with each degenerate set given once. Stability away from Γ wasn't calculated.", "The static permittivity is for a cell that keeps its shape, so it leaves out any part from a piezoelectric strain.", "The values leave out spin–orbit coupling.", "The remaining notes are on the crystal's structure and ground state.", "In our tests on five chlorides and bromides, the gap in r²SCAN with a U was up to 1.5 eV too narrow. We have tested no fluoride, whose gap may be several eV too narrow.", "r²SCAN+U can choose the wrong magnetic order, or give one to a crystal that really has none."], "values": {"static_permittivity": 10.4, "electronic_permittivity": 2.48, "ionic_permittivity": 7.96, "refractive_index": 1.57, "principal_refractive_indices": [1.571, 1.571, 1.579], "birefringence": 0.008, "reflectance_below_the_gap": 0.05, "electronic_polarisability_Å3_per_formula_unit": 10.2, "static_permittivity_tensor": [[10.9, 0, 0], [0, 10.9, 0], [0, 0, 9.52]], "electronic_permittivity_tensor": [[2.47, 0, 0], [0, 2.47, 0], [0, 0, 2.49]], "born_charges_e": [{"site": "Fe", "mean": 2.43, "tensor": [[2.39, 0.16, 0], [0.16, 2.39, 0], [0, 0, 2.51]]}, {"site": "Hf", "mean": 4.93, "tensor": [[5.0, 0, 0], [0, 5.0, 0], [0, 0, 4.79]]}, {"site": "F1", "mean": -1.17, "tensor": [[-1.04, -0.38, -0.23], [-0.38, -1.04, -0.23], [-0.11, -0.11, -1.42]]}, {"site": "F2", "mean": -1.28, "tensor": [[-1.41, -0.76, -0.49], [-0.76, -1.41, -0.49], [-0.41, -0.41, -1.03]]}], "infrared_active_frequencies_cm-1": [132, 161, 166, 183, 238, 243, 282, 304, 314, 361, 406, 468, 552], "permittivity_that_each_adds": [3.58, 0.11, 0.34, 1.92, 0.0, 0.33, 0.01, 0.48, 0.01, 0.15, 0.22, 0.74, 0.05], "other_optical_frequencies_cm-1": [48, 125, 193, 268, 301, 301, 328, 397, 616], "highest_polar_longitudinal_frequency_cm-1": 598}, "structure": {"cell": {"a": 4.954, "c": 10.591}, "sites": [["Fe", "4e", 0, 0, 0.3236], ["Hf", "2a", 0, 0, 0], ["F", "8i", 0.186, 0.186, 0.1694], ["F", "8i", 0.2294, 0.2294, 0.4363]], "relaxed_in": "r²SCAN+U (U = 2.5 eV on Fe)", "starting_structure": "a calculated one from the Open Quantum Materials Database"}, "ground_state": {"method": "r²SCAN+U", "program": "dft", "energy_above_hull_meV_per_atom": 9, "magnetic_order": "antiferromagnetic"}, "notes_on_the_results": {"notes": ["Of the 7.96 that the ions add to the mean permittivity, 3.58 comes from the vibration at 132 cm⁻¹ (kinetic energy 74% F and 25% Fe), 1.92 from that at 183 cm⁻¹ (75% F and 16% Hf) and 0.74 from that at 468 cm⁻¹ (90% F). The polar vibrations' mean frequency, weighted by what each adds and taken over inverse squares, is 164 cm⁻¹.", "The lowest optical vibration's kinetic energy is 100% F, and the highest one's 99% F.", "For comparison, the crystal was relaxed again and calculated wholly in PBEsol, with a U of 3.5 eV on Fe. Its volume there is 0.1% smaller. Its gap on the k-mesh is then 3.18 eV. That gives a mean electronic permittivity of 2.76 and a static one of 11.3, with the lowest vibration at 55 cm⁻¹. That relaxation, and any run in PBEsol with phonons or Berry phases, count in this record's times, but not in its values.", "The remaining notes are on the crystal's structure and ground state.", "The crystal's relaxation began in space group I-4 with 11 atoms in the primitive cell, and ended within 0.03 Å of the higher symmetry of space group I-42m."]}, "run_times": {"this_property": ["r²SCAN+U finite-difference Γ-point phonons with their ground state (11 atoms, 75 k-points, spin-polarised): 3.7 min on 16 vCPUs (Intel Xeon).", "r²SCAN+U single point with Berry-phase polarisation, 15 runs (11 atoms, 5×5×5 k-mesh, spin-polarised): 17 to 47 s each on 4 vCPUs (Intel Xeon), summing to 7.8 min.", "r²SCAN+U single point with Berry-phase polarisation, 11 runs (11 atoms, 5×5×5 k-mesh, spin-polarised): 10 to 74 s each on 16 vCPUs, summing to 4.5 min.", "HSE06 single point (11 atoms, 16 k-points, spin-polarised): 57 s on 16 vCPUs (AMD EPYC).", "HSE06 DFPT permittivity and Born charges with their ground state (11 atoms, 16 k-points, further k-points of its own for the field's response, spin-polarised): 2.2 min on 16 vCPUs (AMD EPYC).", "PBEsol+U single point, 5 runs (11 atoms, spin-polarised): from 7 s (36 k-points, light settings) to 16 s (288 k-points) on 4 vCPUs (Intel Xeon), summing to 48 s.", "PBEsol+U search for the lowest filling of the orbitals, 2 runs (11 atoms, 16 k-points, spin-polarised, light settings): 5 to 29 s each on 4 vCPUs (Intel Xeon).", "PBEsol+U relaxation (11 atoms, 75 k-points, spin-polarised, 5 steps): 18 s on 4 vCPUs (Intel Xeon).", "PBEsol+U single point with band energies (11 atoms, 288 k-points, bands at 88 k-points, spin-polarised): 9 s on 16 vCPUs (AMD EPYC).", "PBEsol+U single point with band energies (11 atoms, 288 k-points, bands at 4 k-points, spin-polarised): 25 s on 4 vCPUs (Intel Xeon).", "PBEsol+U DFPT Γ-point phonons, permittivity and Born charges with their ground state (11 atoms, 75 k-points, spin-polarised): 11 min on 16 vCPUs (Intel Xeon).", "Together these used 6.6 vCPU-hours."]}}